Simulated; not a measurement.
{"formula": "BaRhIrO6", "space_group": "P312", "property": "surface energy and work function", "of": {"face": "(1 0 -1 0)", "terminations": ["Rh, with 2 O at 0.29 Å beneath it as cut", "BaO2, with Ir at 1.51 Å beneath it as cut"]}, "method": {"name": "r²SCAN on a slab", "program": "dft", "known_error": "In our r²SCAN tests, work functions were 0.2 eV too low on average and up to 0.7 (37 faces of 16 crystals), and five elements' mean surface energies within 21% of measurement; compounds' are untested."}, "notes": ["The surface stress is rough: in our test on one face of a metal, it went from 0.8 to 1.9 N/m with the mesh and the thickness.", "The cut breaks 6.8 Ba–O (2.69 Å) and 6.8 Rh–O (1.96 Å) bonds per nm², for the two new faces together.", "The slab's two sides differ, so its energy and stress are their means, and any pair of numbers is in the order of the terminations.", "The slab is bare and stoichiometric. A learned potential (PET-OMat) chose its cut and starting positions, from which r²SCAN relaxed it, with its middle held. A reconstruction may have been missed, and no other thickness was tried.", "The values leave out spin–orbit coupling."], "values": {"mean_surface_energy_J_per_m2": 1.13, "work_function_eV": [5.24, 3.61], "mean_tensile_surface_stress_averaged_over_directions_N_per_m": -0.3, "outer_atoms_move_out_from_slab_middle_A": [{"Rh": -0.21}, {"O": -0.13, "Ba": -0.28}]}, "structure": {"cell": {"a": 5.274, "c": 5.566}, "sites": [["Ba", "1a", 0, 0, 0], ["Rh", "1d", "1/3", "2/3", 0.5], ["Ir", "1f", "2/3", "1/3", 0.5], ["O", "6l", 0.3977, 0.0048, 0.6935]], "relaxed_in": "r²SCAN", "starting_structure": "a calculated one from the Alexandria database", "slab": {"atoms": 27, "thickness_A": 13.7, "surface_cell": {"a": 5.27, "b": 5.57, "gamma": 90.0}}}, "ground_state": {"method": "r²SCAN", "program": "dft", "energy_above_hull_meV_per_atom": 36, "magnetic_order": "none"}, "notes_on_the_results": {"notes": ["Another cut of this face gives 1.11 J/m², as the mean of its two sides.", "The remaining notes are on the crystal's structure and ground state.", "Spin–orbit coupling takes the ground state's density of states at the Fermi level from 0.31 to 0.42 per eV per atom."]}, "run_times": {"this_property": ["The learned potential PET-OMat, first guess at the structure, which DFT may not use (9 atoms): 9 s on 4 vCPUs (AMD EPYC).", "The learned potential PET-OMat, screening and relaxations of candidate slabs, 3 runs (at most 112 atoms): from 93 s (1 face) to 8.1 min (13 faces) on 16 vCPUs (AMD EPYC), summing to 12 min.", "r²SCAN relaxation in a fixed cell, 4 runs (cell with vacuum): from 53 s (27 atoms, 49 k-points, 6 steps) to 2.3 min (54 atoms, 28 k-points, 8 steps) on 16 vCPUs (AMD EPYC), summing to 6.0 min.", "r²SCAN single point, 8 runs: from 37 s (9 atoms, 1,672 k-points) to 1.9 min (54 atoms, 55 k-points, cell with vacuum) on 16 vCPUs (AMD EPYC), summing to 9.5 min.", "Together these used 7.2 vCPU-hours.", "These runs were for 4 cuts of its faces together."]}}